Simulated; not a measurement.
{"formula": "BaPb2Cl6", "space_group": "P-31m", "property": "orbital make-up of the electronic states", "method": {"name": "r²SCAN+rVV10, with Löwdin's projections of the states", "program": "our DFT code", "known_error": "In our tests on 61 crystals, our DFT code and VASP agreed within 0.05 eV on a centre and 1 point on a share nine times in ten, but another choice of orbitals often changes a share by 10 to 60% of itself, and typically moves a centre by 0.1 eV, or by 0.3 for an early metal's d and 0.7 for a metal's p."}, "notes": ["Our DFT code projects the states on free atoms' orbitals, made orthogonal by Löwdin's method, and our own script averages over energy, so counts and shares are approximate.", "A shell's centre is the mean energy of the middle 80% of its filled states, over all its element's atoms, and its marks are the means around their 10% and 90% points. Its count includes its share of the bonds, so a formally empty shell has one too.", "Energies are from the valence-band top, and states are counted down to −17 eV. A shell may have gaps between its marks, so its centre is a mean and needn't be a level. Weight in a distant band can pull a mark far out, and the centre too.", "The shares of the highest filled and the lowest empty state are means over any states that are degenerate with them. Those within 0.3 eV can differ, since a flatter band nearby can outweigh that state.", "The rest of the states lies in shells that aren't named, such as most elements' outer s, or in no orbital, as between the atoms. Most metals' empty p shells aren't projected on, so their neighbours' counts and shares take in part of that weight.", "The empty d shell of Ba is projected on for the shares, and not for the counts.", "The d shell of Ba is wide enough to take in part of the neighbours' states, so its weight in the filled states can be too high.", "These states are calculated without spin–orbit coupling, which would split Ba 5p and Pb 6p.", "The remaining notes are on the crystal's structure and ground state.", "Without spin–orbit coupling, the gap in r²SCAN+rVV10 of a halide of Tl or Pb is typically about 10% too narrow.", "With spin–orbit coupling a gap in r²SCAN+rVV10 is usually too narrow, so it needn't be nearer the real one than the gap without."], "values": {"filled_shells": {"Ba 5p": {"electrons_per_atom": 6.0, "centre_eV": -11.23, "lower_mark_eV": -11.7, "upper_mark_eV": -11.2}, "Pb 6s": {"electrons_per_atom": 2.0, "centre_eV": -5.78, "lower_mark_eV": -7.6, "upper_mark_eV": -0.3}, "Pb 6p": {"electrons_per_atom": 1.2, "centre_eV": null, "lower_mark_eV": null, "upper_mark_eV": -2.1}, "Cl 3p": {"electrons_per_atom": 5.6, "centre_eV": -1.78, "lower_mark_eV": -3.0, "upper_mark_eV": -0.8}}, "shares_within_0.3_eV_of_the_valence_band_top_percent": {"Cl 3p": 77, "Pb 6s": 21, "Ba 5d": 1, "the rest": 1}, "shares_within_0.3_eV_of_the_conduction_band_bottom_percent": {"Pb 6p": 75, "Cl 3p": 7, "Ba 5d": 1, "the rest": 17}, "shares_of_the_highest_filled_state_percent": {"Cl 3p": 78, "Pb 6s": 22}, "shares_of_the_lowest_empty_state_percent": {"Pb 6p": 73, "Cl 3p": 5, "the rest": 22}}, "structure": {"cell": {"a": 7.39, "c": 6.478}, "sites": [["Ba", "1a", 0, 0, 0], ["Pb", "2d", "1/3", "2/3", 0.5], ["Cl", "6k", 0.3505, 0, 0.2532]], "relaxed_in": "r²SCAN+rVV10", "starting_structure": "a calculated one from the Alexandria database"}, "ground_state": {"method": "r²SCAN+rVV10", "program": "our DFT code", "energy_above_hull_meV_per_atom": 102, "magnetic_order": "none"}, "notes_on_the_results": {"notes": ["Part of Pb 6p lies far down, among the s bands, which pull its lower mark down to −14.1 eV, and can pull its centre too, which comes out at −4.45 eV, so neither is given as a value.", "The highest energy at which Ba 5p holds most of the states is −11.18 eV, and the next band begins 4.20 eV above that."]}, "run_times": {"this_property": ["Our DFT code, r²SCAN+rVV10 single point with density of states, 2 runs (9 atoms, 4×4×4 k-mesh, 9×9×9 k-mesh for the density of states): 15 to 21 s each on 16 vCPUs (Intel Xeon).", "Of these, the runs added for the analysis of the shells (methods run: r²SCAN+rVV10) used 5.6 vCPU-minutes.", "Of these, the runs added for the analysis of the band edges (methods run: r²SCAN+rVV10) used 4.0 vCPU-minutes.", "A calculation may also rest on runs that weren't added for it."]}}